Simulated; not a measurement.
{"molecule": "cyclohexanone", "what": "How cyclohexanone ionises, takes up an electron and breaks into ions, in the gas", "formula": "C6H10O", "smiles": "O=C1CCCCC1", "about": "Each species is calculated as one molecule in vacuum, in its lowest form found. Molecules are chosen to fill series, and some have never been made.", "series": ["The ions of aldehydes and ketones, in the gas", "Ions by the loss of H from aldehydes and ketones, in the gas"], "method": {"program": "PySCF 2.15.1, with density fitting. Our own code converges most of its orbitals, by direct minimisation, moves the atoms, and does some of its sums in a faster order.", "structures": "Relaxed in ωB97X-D3(BJ) and def2-TZVP (def2-SVP on C and H past 12 atoms), with core potentials beyond Kr, and with diffuse s and p functions for an anion. Differences of its forces gave the harmonic vibrations. Hirshfeld's charges and spins rest on spherical, spin-restricted Hartree–Fock atoms in their ground configurations, with fractional fillings.", "search": "A neutral's shapes, conformers and spins were searched with the learned potential OrbMol-v2, and then with DFT. Each ion was relaxed in its likely spins, first in def2-SVP, from the neutral's structure, from forms that the potential proposed and, with up to 8 atoms, from stretched and bent ones. It's the lowest form that any start reached, even if its bonds changed. Other isomers weren't searched for, and may lie lower. For C6H9O⁺ (from the SMILES O=C1[CH]CCCC1), a low form with other bonds that the search had passed over was then tried in ωB97M-V. Whatever its spin, such a further form is given only if, with the shared terms, it's over 0.05 eV below the first in ωB97M-V, and below it in another functional too.", "energies": "Differences of single points on those structures, with all electrons and scalar relativity (X2C), in x2c-TZVPPall with diffuse s, p and d functions (on H, x2c-TZVPall with a diffuse s). Each electronic state is the lowest found in ωB97X-D3(BJ), and the other methods start from it. Open shells are unrestricted, and so is a singlet where that was found to lower it. The main method is ωB97M-V, whose VV10 term is added after convergence, and B2GP-PLYP is a double hybrid. Each species has the spin that is lowest in ωB97M-V, unless all three other functionals put another lower. PBE0, and r²SCAN more so, tend to spread a hole or an extra electron too widely, which makes such ions too stable. An anion counts only if it holds its electron, in ωB97M-V and at its own structure, since the energy of one that doesn't depends on the basis.", "CCSD(T)": "On BHandHLYP's determinant of the same state, in x2c-QZVPPall with diffuse s to f functions (on H, x2c-TZVPPall with diffuse s and p). The empty orbitals are cut to the natural ones with fillings over about 10⁻⁴, and MP2 adds the rest. The valence is correlated, with the outer core of groups 1 to 12 and the filled d shell of groups 13 and 14. It isn't extrapolated to a complete basis.", "shared_terms": "Every method's value includes the same spin–orbit shift, from two-component X2C with Boettger's screening, in a split-valence basis, with 30% exact and 70% non-collinear Slater exchange, whose spin part is scaled where a transition metal's spin would otherwise change. In tests that scaling itself lowered a state by up to 0.14 eV (2% of an ionisation energy), and which states had it isn't recorded. The shift can also miss much of a degenerate level's lowering, which matters most in small radicals of heavy metals. Adiabatic values and thresholds are for 0 K, with the same unscaled zero-point energies. Vertical ones have none. An affinity is positive where the anion lies below the neutral."}, "checks_against_measurements": ["On 58 measured vertical ionisation energies of main-group molecules (all closed-shell, and mostly halides, hydrides and organics), ωB97M-V is off by a mean of 0.14 eV (1.3%), which passes the limit of 3% that was set beforehand, as do its trends. Its mean signed error is -0.7%, and its largest is 0.64 eV. Its differences between related molecules are 8% off, and 123 of the 123 that are clearly not zero have the right sign. The other methods' mean errors are PBE0-D3(BJ) 2.6% on 58, r²SCAN-D4 3.9% on 58, B2GP-PLYP-D3(BJ) 1.5% on 58, CCSD(T) 0.8% on 57.", "On 34 measured adiabatic ionisation energies of main-group molecules (mostly small hydrides, halides and alkyls, and none of Ga, In, Sn or Zn), ωB97M-V is off by a mean of 0.16 eV (1.6%), which passes the limit of 3% that was set beforehand, as do its trends. Its mean signed error is -1.5%, and its largest is 0.49 eV. Its differences between related molecules are 6% off, and 62 of the 63 that are clearly not zero have the right sign. The other methods' mean errors are PBE0-D3(BJ) 2.0% on 52, r²SCAN-D4 2.6% on 52, B2GP-PLYP-D3(BJ) 1.4% on 52, CCSD(T) 0.7% on 52. Cases that ωB97M-V was probably fitted to don't count for it.", "On 16 measured thresholds of dissociative ionisation (of halomethanes, three hydrides and three carbonyls), ωB97M-V is off by a mean of 0.25 eV (2.1%), which passes the limit of 3% that was set beforehand, as do its trends. Its mean signed error is -2.1%, and its largest is 0.86 eV. Its differences between related molecules are 8% off, and 20 of the 21 that are clearly not zero have the right sign. The other methods' mean errors are PBE0-D3(BJ) 0.8% on 16, r²SCAN-D4 2.1% on 16, B2GP-PLYP-D3(BJ) 4.0% on 16, CCSD(T) 1.0% on 14.", "Vertical affinities and the other thresholds have no check of their own."], "check_of_the_search": "120 of these molecules, of up to 25 atoms, were drawn at random and calculated again from other starts, with twice the search. Of 63 main-group ones, 59 kept their ionisation energies and adiabatic affinity within 0.05 eV (about 0.5% of an ionisation energy), and in 1 a value changed by over 0.2 eV or only one search found the ion. Of 57 with a transition metal, 54 kept their ionisation energies and adiabatic affinity within 0.05 eV (about 0.5% of an ionisation energy), and in none a value changed by over 0.2 eV or only one search found the ion.", "check_in_a_second_code": "Psi4 1.11 repeated ωB97M-V's single points for 56 small molecules drawn at random, from its own first guess and with no search for the electronic state. Of 99 adiabatic ionisation energies and affinities, 88 agree within 0.02 eV (about 0.2% of an ionisation energy, or 1% of an affinity), and 9 differ by over 0.1 eV. In 8 of those Psi4's total energies are the higher, as they would be if it stopped in a higher state. The median difference is 0.3 meV. ", "ionisation": {"vertical_ionisation_energy": {"eV": {"ωB97M-V": 9.21, "PBE0-D3(BJ)": 9.01, "r²SCAN-D4": 8.81, "B2GP-PLYP-D3(BJ)": 9.31, "CCSD(T)": 9.33}, "agreement": "They agree on its sign, and span 0.52 eV (6% of ωB97M-V's).", "of_which_eV": {"spin–orbit": 0.0}}, "adiabatic_ionisation_energy": {"eV": {"ωB97M-V": 9.01, "PBE0-D3(BJ)": 8.82, "r²SCAN-D4": 8.63, "B2GP-PLYP-D3(BJ)": 9.1, "CCSD(T)": 9.14}, "agreement": "They agree on its sign, and span 0.51 eV (6% of ωB97M-V's).", "of_which_eV": {"zero-point": -0.07, "spin–orbit": 0.0}}, "the_ion's_relaxation_from_the_neutral's_structure_in_ωB97M-V_eV": -0.12, "the_orbital_that_is_emptied_in_ωB97M-V": {"percent_on": {"O 2p": 64, "C 2p": 27, "H 1s": 5}, "rms_radius_Å": 1.6, "without_that_electron_it_is_a": "doublet"}}, "attachment": {"notes": ["At the neutral's structure, cyclohexanone⁻ isn't bound in these calculations, so no vertical affinity is given.", "No form of cyclohexanone⁻ was found that holds its electron and lies less than 1 eV above cyclohexanone, in ωB97X-D3(BJ) and without zero-point energy.", "With its dipole of 3.4 D in ωB97M-V, the neutral may hold an electron very weakly at its own structure, farther out than these bases reach."]}, "breaking": {"a_threshold_is": "The least energy that an electron has to bring, for two parts at rest in their lowest forms. An ion can appear later than that, since no barrier or rate of breaking is calculated, and attachment happens only at the molecule's resonances, which aren't calculated either. A negative threshold means that the step gives out energy. To break a bond into neutrals or an ion pair, an electron usually has to excite the molecule first, which can take several eV more than the energy given. Only the breaks that are listed were calculated, and another, such as one within a ligand or the loss of H2 or HX, may need less.", "breaks": [{"parts": [{"species": "C6H9O (SMILES O=C1[CH]CCCC1)", "spins": {"C6H9O (SMILES O=C1[CH]CCCC1)": "doublet", "C6H9O⁺ (from the SMILES O=C1[CH]CCCC1)": "singlet", "C6H9O⁻ (from the SMILES O=C1[CH]CCCC1)": "singlet"}, "in_ωB97M-V_eV": {"adiabatic ionisation energy, to C6H9O⁺ (from the SMILES O=C1[CH]CCCC1) (rearranged)": 7.44, "adiabatic electron affinity": 1.46}, "notes": ["C6H9O⁺ (from the SMILES O=C1[CH]CCCC1) has 1 stretched or broken C–H bond (2.15 Å) and 1 new C–H contact at a bonding distance (1.10 Å)."]}, {"species": "H", "name": "hydrogen atom", "spins": {"H": "doublet", "H⁺": "singlet", "H⁻": "singlet"}, "in_ωB97M-V_eV": {"adiabatic ionisation energy": 13.45, "adiabatic electron affinity": 0.76}}], "thresholds": [{"bond dissociation energy at 0 K": "cyclohexanone → C6H9O (SMILES O=C1[CH]CCCC1) + H", "eV": {"ωB97M-V": 3.83, "PBE0-D3(BJ)": 3.66, "r²SCAN-D4": 3.58, "B2GP-PLYP-D3(BJ)": 3.81, "CCSD(T)": 3.9}, "agreement": "They agree on its sign, and span 0.32 eV (8% of ωB97M-V's).", "of_which_eV": {"zero-point": -0.38, "spin–orbit": 0.0}}, {"dissociative ionisation": "e⁻ + cyclohexanone → C6H9O⁺ (from the SMILES O=C1[CH]CCCC1) (rearranged) + H + 2 e⁻", "eV": {"ωB97M-V": 11.27, "PBE0-D3(BJ)": 11.2, "r²SCAN-D4": 11.04, "B2GP-PLYP-D3(BJ)": 11.14, "CCSD(T)": 11.33}, "agreement": "They agree on its sign, and span 0.29 eV (3% of ωB97M-V's).", "of_which_eV": {"zero-point": -0.4, "spin–orbit": 0.0}, "dissociation_energy_of_cyclohexanone⁺_into_these_in_ωB97M-V_eV": 2.26}, {"dissociative ionisation": "e⁻ + cyclohexanone → C6H9O (SMILES O=C1[CH]CCCC1) + H⁺ + 2 e⁻", "eV": {"ωB97M-V": 17.28, "PBE0-D3(BJ)": 17.3, "r²SCAN-D4": 17.19, "B2GP-PLYP-D3(BJ)": 17.39, "CCSD(T)": 17.5}, "agreement": "They agree on its sign, and span 0.31 eV (2% of ωB97M-V's).", "of_which_eV": {"zero-point": -0.38, "spin–orbit": 0.0}, "dissociation_energy_of_cyclohexanone⁺_into_these_in_ωB97M-V_eV": 8.26}, {"dissociative attachment": "e⁻ + cyclohexanone → C6H9O⁻ (from the SMILES O=C1[CH]CCCC1) + H", "eV": {"ωB97M-V": 2.37, "PBE0-D3(BJ)": 2.29, "r²SCAN-D4": 2.22, "B2GP-PLYP-D3(BJ)": 2.31, "CCSD(T)": 2.35}, "agreement": "They agree on its sign, and span 0.15 eV (6% of ωB97M-V's).", "of_which_eV": {"zero-point": -0.41, "spin–orbit": 0.0}}, {"dissociative attachment": "e⁻ + cyclohexanone → C6H9O (SMILES O=C1[CH]CCCC1) + H⁻", "eV": {"ωB97M-V": 3.06, "PBE0-D3(BJ)": 3.07, "r²SCAN-D4": 2.9, "B2GP-PLYP-D3(BJ)": 3.3, "CCSD(T)": 3.18}, "agreement": "They agree on its sign, and span 0.40 eV (13% of ωB97M-V's).", "of_which_eV": {"zero-point": -0.38, "spin–orbit": 0.0}}, {"ion pair": "e⁻ + cyclohexanone → C6H9O⁺ (from the SMILES O=C1[CH]CCCC1) (rearranged) + H⁻ + e⁻", "eV": {"ωB97M-V": 10.51, "PBE0-D3(BJ)": 10.62, "r²SCAN-D4": 10.36, "B2GP-PLYP-D3(BJ)": 10.64, "CCSD(T)": 10.61}, "agreement": "They agree on its sign, and span 0.28 eV (3% of ωB97M-V's).", "of_which_eV": {"zero-point": -0.4, "spin–orbit": 0.0}}]}], "notes": ["In ωB97M-V the lowest dissociative ionisation here is e⁻ + cyclohexanone → C6H9O⁺ (from the SMILES O=C1[CH]CCCC1) (rearranged) + H + 2 e⁻, at 11.27 eV. It's the lowest in the other methods too.", "Of the thresholds given, the lowest whose ion keeps its own bonds is e⁻ + cyclohexanone → C6H9O (SMILES O=C1[CH]CCCC1) + H⁺ + 2 e⁻, at 17.28 eV.", "In ωB97M-V the lowest dissociative attachment here is e⁻ + cyclohexanone → C6H9O⁻ (from the SMILES O=C1[CH]CCCC1) + H, at 2.37 eV. It's the lowest in the other methods too."]}, "structures": [{"species": "cyclohexanone", "spin": "singlet", "starts_relaxed": {"by the learned potential": 16, "by DFT": 1}, "in_ωB97X-D3(BJ)": {"parts": [{"part": "O", "count": 1, "distances_Å": {"C–O": 1.213}, "Hirshfeld_charge_e": -0.27}, {"part": "C", "count": 1, "distances_Å": {"C–C": [1.52, 1.52]}, "Hirshfeld_charge_e": 0.15}, {"part": "CH2", "count": 1, "distances_Å": {"C–H": [1.099, 1.106]}, "Hirshfeld_charge_e": 0.03}, {"part": "CH2", "count": 4, "distances_Å": {"C–C": 1.536, "C–H": [1.102, 1.104]}, "Hirshfeld_charge_e": 0.02}], "zero_point_energy_eV": 4.149, "atoms_Å": "O 0.000 0.000 0.000; C -0.172 -1.026 0.623; C -1.525 -1.414 1.196; C -1.891 -2.869 0.864; C -0.770 -3.834 1.259; C 0.545 -3.454 0.573; C 0.954 -2.009 0.899; H -2.279 -0.701 0.832; H -1.454 -1.298 2.293; H -2.833 -3.139 1.368; H -2.080 -2.956 -0.220; H -1.049 -4.867 0.999; H -0.633 -3.811 2.356; H 0.427 -3.557 -0.520; H 1.352 -4.143 0.867; H 1.188 -1.932 1.977; H 1.844 -1.690 0.339"}}, {"species": "cyclohexanone⁺", "spin": "doublet", "⟨S²⟩_in_ωB97M-V": 0.76, "starts_relaxed": {"by the learned potential": 24, "by DFT": 2}, "in_ωB97X-D3(BJ)": {"parts": [{"part": "O", "count": 1, "distances_Å": {"C–O": 1.19}, "Hirshfeld_charge_e": 0.06, "Hirshfeld_spin": 0.59}, {"part": "C", "count": 1, "distances_Å": {"C–C": [1.549, 1.549]}, "Hirshfeld_charge_e": 0.26, "Hirshfeld_spin": 0.08}, {"part": "CH2", "count": 1, "distances_Å": {"C–H": [1.098, 1.105]}, "Hirshfeld_charge_e": 0.19, "Hirshfeld_spin": 0.13}, {"part": "CH2", "count": 2, "distances_Å": {"C–C": 1.529, "C–H": [1.103, 1.103]}, "Hirshfeld_charge_e": 0.11, "Hirshfeld_spin": 0.04}, {"part": "CH2", "count": 1, "distances_Å": {"C–C": 1.529, "C–H": [1.099, 1.104]}, "Hirshfeld_charge_e": 0.08, "Hirshfeld_spin": 0.0}, {"part": "CH2", "count": 1, "distances_Å": {"C–C": 1.529, "C–H": [1.098, 1.105]}, "Hirshfeld_charge_e": 0.19, "Hirshfeld_spin": 0.13}], "zero_point_energy_eV": 4.078, "atoms_Å": "O 0.000 0.000 0.000; C -0.168 -0.991 0.638; C -1.554 -1.356 1.223; C -1.886 -2.808 0.876; C -0.772 -3.776 1.273; C 0.542 -3.400 0.590; C 0.992 -1.978 0.923; H -2.284 -0.625 0.852; H -1.406 -1.212 2.309; H -2.822 -3.045 1.409; H -2.112 -2.888 -0.200; H -1.055 -4.800 0.991; H -0.643 -3.774 2.369; H 0.464 -3.516 -0.504; H 1.359 -4.066 0.916; H 1.167 -1.840 2.006; H 1.873 -1.639 0.363"}}], "run_times": ["search over shapes, conformers and spins, with the learned potential OrbMol-v2, 2 runs (16 to 17 atoms): 32 to 37 s each on 4 vCPUs (AMD EPYC).", "ωB97X-D3(BJ) relaxations of a neutral species, with its vibrations, and its single points in four functionals and with spin–orbit coupling, and its ions at that structure, its Hartree–Fock orbitals and its dipole in small fields, in PySCF, 2 runs (16 to 17 atoms): 418 to 639 s each on 8 vCPUs (Intel Xeon).", "CCSD(T) in a quadruple-zeta basis, in PySCF, 10 runs (16 to 17 atoms): 142 to 2,912 s each on 16 vCPUs (AMD EPYC, Intel Xeon).", "search over the ions' shapes, conformers and spins, with the learned potential OrbMol-v2, 2 runs (16 to 17 atoms): 70 to 118 s each on 4 vCPUs (AMD EPYC).", "ωB97X-D3(BJ) relaxations of a cation, with its vibrations, and its single points in four functionals and with spin–orbit coupling, in PySCF, 2 runs (16 to 17 atoms): 398 to 469 s each on 8 vCPUs (AMD EPYC, Intel Xeon).", "ωB97X-D3(BJ) relaxations of an anion, in PySCF (17 atoms): 101 s on 8 vCPUs (AMD EPYC).", "ωB97X-D3(BJ) relaxations of an anion, with its vibrations, and its single points in four functionals and with spin–orbit coupling, in PySCF (16 atoms): 316 s on 8 vCPUs (AMD EPYC).", "ωB97X-D3(BJ) relaxations of a cation, with its vibrations, and its single points in four functionals and with spin–orbit coupling, in PySCF, 2 runs (1 to 16 atoms): 4 to 228 s each on 4 vCPUs (AMD EPYC).", "ωB97X-D3(BJ) relaxations of a neutral species, with its vibrations, and its single points in four functionals and with spin–orbit coupling, and its ions at that structure, its Hartree–Fock orbitals and its dipole in small fields, in PySCF (1 atoms): 6 s on 4 vCPUs (AMD EPYC).", "CCSD(T) in a quadruple-zeta basis, in PySCF, 3 runs (1 atoms): 4 s each on 4 vCPUs (AMD EPYC).", "ωB97X-D3(BJ) relaxations of an anion, with its vibrations, and its single points in four functionals and with spin–orbit coupling, in PySCF (1 atoms): 4 s on 4 vCPUs (AMD EPYC)."]}